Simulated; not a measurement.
{"fragment": "CH3N(C)CH", "formula": "C3H4N", "face": "Co(0001)", "about": "Part of a network of reactions for the thermal atomic layer deposition of Co on itself. The slab was cut from the crystal at rev-vdW-DF2's lattice (a = 2.478, c = 4.003 Å), and is 6.0 Å thick, with its lowest 50% of atoms held. It's a magnet in rev-vdW-DF2, with up to 1.7 μB on an atom, and the learned potentials that proposed its structures take no spin. In rev-vdW-DF2's tests of this slab with Cl, CO and an adatom, a finer k-mesh than the energies' moved an energy of adsorption by up to 0.02 eV (1.2%), a wider cell (where the site was the same) by 0.01 eV (0.7%), and more held layers by 0.02 eV (0.9%), where the percentages are of those energies' mean size. r²SCAN+rVV10 makes the clean slab a stronger magnet than rev-vdW-DF2 does (1.80 μB an atom against 1.67), and can stand apart on it: counted from CH₄ and H₂, it puts a C atom 0.67 eV higher, against at most 0.13 on the pure metals without spin.", "method": "Plane-wave PAW DFT. rev-vdW-DF2 made the structures and vibrations, from starts that learned potentials proposed, and r²SCAN+rVV10, optB88-vdW and RPBE are single points on those structures. optB88-vdW is close kin to rev-vdW-DF2, so their agreement shows little, and RPBE has no dispersion, so it binds large fragments too weakly. A star marks what is adsorbed. Each fragment is alone in its cell on a clean face, where a film that grows is crowded and rough. Energies are electronic, with no zero-point energy unless they say so. The slab is Co64, with its lowest 32 atoms held, in a cell of 0.85 nm² by 22.5 Å, with a dipole correction. Its k-mesh is 2×2 shifted for structures and 3×3 shifted for energies, which are extrapolated from a Gaussian smearing of 0.2 eV. Each energy had a search for lower electronic states. rev-vdW-DF2's also tested for a magnet, and the other methods have spin only where it found one. Free molecules and solids were relaxed in rev-vdW-DF2 too, in cells and meshes of their own, and each method has one cutoff for them and the slab. Atoms count as bonded within 1.22 times the sum of their covalent radii plus 0.1 Å, and hollows of different stacking aren't told apart. Wavenumbers are with the slab held still, so by the reduced mass the stretch of a bond to one of its atoms is too low, by up to about half where that atom is much the lighter.", "search": "The learned potential PET-MAD relaxed 112 starts, which were made by docking it at random sites. It then tried 64 changes to the lowest. Another learned potential relaxed 144 more starts. DFT relaxed 4 of the proposed structures.", "known_errors": ["Against 9 binding energies of H, O and small molecules on Ru, Rh and Ir, derived from measurements, the mean absolute error was 0.33 eV (29% of the mean size) in rev-vdW-DF2, 0.49 (43%) in r²SCAN+rVV10, 0.33 (29%) in optB88-vdW and 0.29 (25%) in RPBE. In rev-vdW-DF2, all of them were too strong. RPBE's error is mostly that of NH₃ and two alkanes, which it binds too weakly or not at all. In rev-vdW-DF2, 7 differences between them of over 0.2 eV (0.61 on average) were 25% off, and 100% had the right sign. So rev-vdW-DF2 missed our pass mark (0.2 eV and 25%, with differences under 50% off and 85% right in sign). Trends between faces are barely tested. No measured case had a halogen, a precursor or a large ligand, or was on Mo or a compound.", "A random 75 early fragments were searched again, about three times as hard and from another seed. In rev-vdW-DF2 that found a state over 0.1 eV lower (3% of a mean formation energy) in 6 of them, by at most 0.8 eV. The larger ones among them had had about 50 to 65 starts on PET-MAD, where later ones have 112."], "first_starts_that_became_something_else_on_PET-MAD": {"CH3NC* + CH*": 1, "cyclo[CCHN(CH3)]*": 1}, "formation_energy_eV": {"reaction": "3 CH4(g) + NH3(g) → CH3N(C)CH* + 5.5 H2(g)", "rev-vdW-DF2": 3.9, "r²SCAN+rVV10": 4.73, "optB88-vdW": 3.98, "RPBE": 5.58, "range": "1.68 eV, 37% of their mean size (0.83 eV without RPBE)", "signs": "agree"}, "in_rev-vdW-DF2": {"bonded": "C to 3 Co (×2); N to 1 Co", "bonds_to_the_slab_Å": {"C1–Co(s)": [1.83, 1.85, 1.95], "N2–Co(s)": [2.08], "C3–Co(s)": [1.9, 2.1, 2.27]}, "own_bonds_Å": {"C1–N2": 1.4, "N2–C3": 1.42, "C3–H4": 1.11, "N2–C5": 1.47, "C5–H6": 1.1, "C5–H7": 1.1, "C5–H8": 1.1}, "bader_charge_e": -0.73, "bader_charges_e": {"C1": -0.12, "N2": -1.08, "C3": -0.02, "H4": 0.05, "C5": 0.31, "H6": 0.04, "H7": 0.06, "H8": 0.04}, "work_function_eV": {"clean": 5.21, "with_it": 4.17}, "d_band_centre_of_the_bonded_atoms_when_clean_eV": -1.39, "moment_of_the_cell_μB": {"clean": 106.89, "with_it": 103.88}, "largest_move_of_a_slab_atom_Å": 0.11, "wavenumbers_cm-1": "99 102 163 221 302 335 365 453 579 619 666 847 963 1087 1108 1161 1284 1390 1425 1432 2906 2947 3023 3049", "poses_and_their_eV_above_it_on_the_structures_mesh": [["C to 3 Co (×2); N to 1 Co", 0.0], ["C to 3 Co (×2); N to 1 Co", 0.02], ["C to 3 Co (×2); N to 1 Co", 0.14]], "structure_Å": "C1 0.00 0.00 1.17; N2 -0.28 1.08 2.01; C3 -1.29 1.95 1.53; H4 -1.44 2.78 2.25; C5 0.54 1.39 3.19; H6 0.78 2.47 3.20; H7 1.47 0.81 3.12; H8 -0.01 1.12 4.10; Co(s) -1.23 -0.71 0.01; Co(s) 1.34 -0.67 0.10; Co(s) 0.12 1.57 0.02; Co(s) -2.44 1.48 0.09; Co(s) -1.17 3.65 0.03"}, "run_times": ["a search for a fragment's poses with the learned potential PET-MAD (72 atoms): 684 s on 16 vCPUs (Intel Xeon).", "relaxations with a learned potential, and not DFT (72 atoms): 24 s on one shared H100.", "rev-vdW-DF2 relaxation of a slab, 5 runs (64 to 72 atoms): 82 to 502 s each on 16 vCPUs (AMD EPYC, Intel Xeon).", "rev-vdW-DF2 single point on a slab, with a search for lower electronic states, 3 runs (64 to 72 atoms): 138 to 294 s each on 16 vCPUs (Intel Xeon).", "r²SCAN+rVV10 single point on a slab, with a search for lower electronic states, 2 runs (64 to 72 atoms): 241 to 430 s each on 16 vCPUs (AMD EPYC, Intel Xeon).", "optB88-vdW single point on a slab, with a search for lower electronic states, 2 runs (64 to 72 atoms): 193 to 277 s each on 16 vCPUs (Intel Xeon).", "RPBE single point on a slab, with a search for lower electronic states, 2 runs (64 to 72 atoms): 124 to 169 s each on 16 vCPUs (AMD EPYC).", "rev-vdW-DF2 force constants of an adsorbate by finite differences in the DFT code, 2 runs (72 atoms): 550 to 1,035 s each on 16 vCPUs (AMD EPYC, Intel Xeon)."]}